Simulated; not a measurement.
{"material": "amorphous Mo₇₇Si₂₃", "nominal_atomic_percent": {"Mo": 77.0, "Si": 23.0}, "how_its_cells_were_made": "The learned potential PET-MAD-S 1.6 cooled 6 melts of about 100 atoms (starting temperature 2300 to 2700 K) at 25 to 30 K/ps, with its pressure corrected to DFT's, to 45% of their starting temperature, and then to 300 K in a few ps. VASP, in r²SCAN at one k-point, without spin, then relaxed each glass's atoms and volume at 0 K. So fast a quench leaves more disorder than a real glass has, and the composition may really crystallise or unmix.", "cell": "Number 3 of 6. One cell's values scatter about the glass's.", "atoms_in_the_cell": {"Mo": 77, "Si": 23}, "structure": {"method": "A learned potential's quench, relaxed in r²SCAN by VASP.", "cubic_cell_side_angstrom": 11.488, "positions_angstrom": {"Mo": [[0.13, 8.87, 7.06], [9.01, 5.12, 5.98], [10.45, 7.22, 4.67], [10.43, 10.31, 5.26], [7.6, 2.92, 2.43], [5.91, 8.07, 7.12], [3.35, 0.18, 1.15], [1.63, 5.44, 3.69], [4.89, 4.68, 3.81], [11.42, 10.0, 9.91], [4.04, 0.14, 9.73], [1.77, 7.68, 8.69], [8.13, 9.78, 4.16], [10.44, 9.51, 2.76], [8.01, 10.5, 1.64], [10.55, 1.48, 10.11], [5.94, 8.43, 2.54], [9.82, 8.63, 0.24], [1.56, 0.69, 10.13], [10.83, 11.33, 0.76], [6.08, 1.24, 6.7], [7.67, 10.52, 7.2], [5.63, 10.01, 5.1], [1.85, 4.69, 7.8], [5.15, 7.16, 11.28], [0.11, 4.29, 5.75], [10.65, 0.12, 7.72], [0.82, 3.37, 10.35], [1.48, 11.09, 5.76], [3.51, 2.54, 11.39], [0.74, 2.14, 7.68], [10.36, 3.02, 1.19], [1.15, 0.16, 3.23], [9.38, 2.99, 4.39], [3.34, 9.61, 3.49], [1.64, 6.87, 5.99], [2.65, 6.9, 0.01], [8.27, 1.55, 8.85], [6.24, 5.69, 6.19], [10.5, 5.6, 0.08], [5.66, 10.07, 11.3], [3.37, 6.94, 2.44], [2.84, 2.63, 2.78], [3.89, 0.38, 4.24], [2.62, 9.57, 10.6], [10.16, 7.26, 9.25], [6.86, 0.96, 4.03], [1.41, 4.52, 1.15], [6.17, 5.91, 1.81], [8.77, 7.98, 6.52], [3.45, 4.9, 9.96], [3.51, 0.82, 7.02], [6.23, 1.2, 0.05], [4.29, 7.31, 4.83], [5.79, 5.69, 9.1], [5.2, 2.23, 2.19], [7.42, 3.71, 7.72], [1.25, 9.52, 1.28], [8.76, 7.36, 2.25], [1.14, 8.59, 4.14], [4.34, 8.49, 9.12], [2.08, 2.52, 5.41], [7.29, 8.45, 9.37], [3.13, 9.06, 6.42], [5.54, 2.55, 9.23], [0.36, 2.79, 3.28], [8.39, 3.34, 10.76], [6.0, 4.17, 11.29], [10.39, 5.08, 3.01], [10.12, 4.45, 8.83], [4.52, 3.77, 7.15], [0.28, 7.08, 2.0], [8.57, 10.75, 10.42], [8.69, 0.87, 5.83], [7.71, 5.43, 3.81], [7.99, 6.2, 10.69], [9.69, 0.67, 3.12]], "Si": [[7.33, 8.35, 0.42], [5.52, 10.99, 2.35], [8.46, 4.92, 1.31], [11.01, 6.32, 7.17], [0.49, 7.83, 10.97], [6.9, 7.69, 4.75], [1.18, 1.75, 0.94], [3.82, 6.48, 7.48], [3.85, 9.02, 1.16], [5.07, 10.41, 7.56], [11.23, 1.35, 5.28], [8.69, 1.23, 0.67], [6.44, 11.4, 9.26], [9.49, 9.46, 8.43], [1.86, 10.46, 8.22], [0.81, 5.73, 9.83], [8.07, 6.18, 8.14], [6.9, 3.37, 5.19], [2.94, 2.56, 8.88], [3.95, 4.66, 1.32], [3.15, 4.96, 5.55], [9.84, 2.74, 7.05], [4.64, 2.48, 4.92]]}}, "density": {"method": "The volume that VASP's r²SCAN gave after the learned potential's quench.", "known_error": "Against 31 measured amorphous metals it was 3% high on average, and its root-mean-square error in a change was 9%.", "g_per_cm3": 8.8}, "resistivity": {"method": "Calculated by the Kubo–Greenwood formula, in r²SCAN without spin, by our plane-wave PAW DFT code, at 500 eV on a shifted 3×3×3 mesh. The formula's delta function is broadened to a half-width of 0.1 eV at 1/e of its height. The conductivity is averaged over the axes. The structure is VASP's relaxed one, with no thermal motion, so the temperature enters only by the Fermi function. Spin–orbit coupling, localisation beyond the cell, and a real sample's impurities, voids and surfaces are left out.", "known_error": "It narrowly missed our bar on 93 measured amorphous metals with under 40% of Mn, Fe and Co. It was about 10% low on average, and the root-mean-square error of the logarithm was 26% (32% among films), against 53% for one constant. By a split made afterwards, the 71 that are based on transition metals give 21% against 28%, with 83% of clearly different pairs in the right order, where our bar is 85%. All ten that measure over 300 µΩ cm came out at 0.4 to 0.7 of that. Only one of the 93 held nitrogen, and none was a boride or phosphide of an early transition metal.", "at_300_k_microohm_cm": 131.0, "at_other_broadenings_microohm_cm": {"0.05 eV": 130.0, "0.2 eV": 133.0, "0.4 eV": 131.0}, "notes_on_the_results": {"cautions": ["Among the checked alloys that were calculated at 100 to 200 µΩ cm, one constant did as well as this method (22%), so a small difference from another such alloy may not be real."]}}, "density_of_states": {"method": "Our sums over the same levels, in r²SCAN without spin, by our plane-wave PAW DFT code, each broadened by exp(−x²/s²) with s = 0.15 eV, and counting both spins.", "known_error": "It wasn't checked against measurements. A measured Sommerfeld coefficient is larger than the bare one, by the electrons' coupling to vibrations and spins.", "at_the_fermi_level_per_ev_and_atom": 0.68}, "run_times": ["r²SCAN ground state and Kubo–Greenwood sums in our DFT code (100 atoms): 213 s on 16 vCPUs (AMD EPYC)."]}